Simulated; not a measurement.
{"formula": "NaMg2In2Cl7", "space_group": "C2/m", "property": "effective masses", "method": {"name": "r²SCAN+rVV10 without spin–orbit coupling or phonons, as the bare bands' conductivity masses, averaged over each edge's carriers at 300 K", "program": "The DFT code and BoltzTraP2 26.3.1", "known_error": "In our tests against HSE06 with spin–orbit coupling, r²SCAN's mean masses were 8% off for the electrons of 12 semiconductors and 13% off for the holes of nine, which were mostly too light."}, "notes": ["A carrier's mass is the harmonic mean over directions.", "The distance to the next band is the least at one k-point, among the states within 0.1 eV of the edge.", "Spin–orbit coupling on its heavy atoms can change the masses markedly.", "Values are capped at 50 mₑ. A heavier mass is only rough, and the interpolation's noise can make it far too light.", "Coordinates of k are in the reciprocal axes of the conventional cell.", "The remaining notes are on the crystal's structure and ground state.", "The gap of a halide in r²SCAN+rVV10 is typically 25 to 35% too narrow, by our tests."], "structure": {"cell": {"a": 6.962, "b": 6.941, "c": 12.941, "beta": 101.23}, "sites": [["Na", "2a", 0, 0, 0], ["Mg", "4i", 0.4304, 0, 0.8049], ["In", "4i", 0.1807, 0, 0.3697], ["Cl", "2b", 0, 0.5, 0], ["Cl", "4i", 0.3772, 0, 0.6122], ["Cl", "8j", 0.1903, 0.2539, 0.8137]], "relaxed_in": "r²SCAN+rVV10", "starting_structure": "a calculated one from the Alexandria database"}, "values": {"electron_mass_mₑ": 0.89, "electron_masses_by_direction_mₑ": {"along a": 0.43, "along b": 1.2, "normal to the ab plane": 4.9}, "electron_density_of_states_mass_mₑ": 1.8, "effective_density_of_conduction_states_at_300_K_per_cm3": 6e+19, "conduction_bottom_at": "zone-boundary point k = (0.5, 0.5, −0.5)", "distance_to_the_next_conduction_band_eV": 0.05, "hole_mass_mₑ": 1.6, "hole_masses_by_direction_mₑ": {"along b": 0.95, "along a": 1.2, "normal to the ab plane": "over 50"}, "hole_density_of_states_mass_mₑ": 3.5, "effective_density_of_valence_states_at_300_K_per_cm3": 1.7e+20, "valence_top_at": "zone-boundary point k = (0.5, 0.5, −0.5)", "distance_to_the_next_valence_band_eV": 0.12}, "ground_state": {"method": "r²SCAN+rVV10", "program": "dft", "energy_above_hull_meV_per_atom": 80, "magnetic_order": "none"}, "notes_on_the_results": {"notes": ["Holes, whose edge lies at the zone-boundary point k = (0.5, 0.5, −0.5): 0.95 mₑ along b, 1.16 along a and 700 normal to the ab plane, with a harmonic mean of 1.56. Their density-of-states mass, with all bands and valleys, is 3.54 mₑ. At the edge's own wavevector, the next band lies 0.12 eV lower. Among the states within 0.1 eV of the edge, that vertical distance is no smaller."]}, "run_times": {"this_property": ["r²SCAN+rVV10 single point with band energies, 5 runs (12 atoms, 36 k-points): from 5 s (bands at 53 k-points) to 33 s (bands at 320 k-points) on 16 vCPUs, summing to 76 s.", "BoltzTraP2, band interpolation and Boltzmann transport (12 atoms, 4 bands, 577 irreducible k-points): 5 s on 4 vCPUs (AMD EPYC).", "Together these used 21 vCPU-minutes."]}}